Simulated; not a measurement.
{"formula": "Mg2InAl", "space_group": "R-3m", "property": "Bader charges", "method": {"name": "r²SCAN, with Bader's analysis of the density", "program": "our DFT code", "known_error": "In our tests on over 100 crystals, our DFT code's and VASP's mean charges of an element differed by 0.01 e in the median, and by about 0.3 e at most, in perchlorates, where our DFT code's match a calculation with all the electrons."}, "notes": ["A Bader charge is not an oxidation state: in a salt it's usually smaller, and in an alloy it also counts how the atoms share the space.", "Our own script averages the atoms' charges, and gives any maximum of the density on a bond between two like atoms of a non-metal or metalloid to those atoms.", "Electrons between the atoms, as in an electride, count as an atom's unless the density has a maximum there."], "values": {"mean_charges_e": {"Mg": 1.41, "In": -1.26, "Al": -1.55}, "mean_basin_volumes_Å3": {"Mg": 8.0, "In": 34.9, "Al": 34.4}}, "structure": {"cell": {"a": 3.211, "c": 28.706}, "sites": [["Mg", "6c", 0, 0, 0.2465], ["In", "3a", 0, 0, 0], ["Al", "3b", 0, 0, 0.5]], "relaxed_in": "r²SCAN", "starting_structure": "a calculated one from the Alexandria database"}, "ground_state": {"method": "r²SCAN", "program": "our DFT code", "energy_above_hull_meV_per_atom": 94, "magnetic_order": "none"}, "run_times": {"this_property": ["Our DFT code, r²SCAN single point with Bader charges (4 atoms, 2,646 k-points): 16 s on 4 vCPUs (Intel Xeon)."]}}